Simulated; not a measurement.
{"formula": "C11H9F2NO3", "space_group": "P2_1", "property": "effective masses", "method": {"name": "r²SCAN+rVV10 without spin–orbit coupling or phonons, as the bare bands' conductivity masses, averaged over each edge's carriers at 300 K", "program": "The DFT code and BoltzTraP2 26.3.1"}, "notes": ["A carrier's mass is the harmonic mean over directions.", "The distance to the next band is the least at one k-point, among the states within 0.1 eV of the edge.", "A density-of-states mass gives the effective density of states at 300 K, and can lie under the conductivity mass where a band isn't parabolic.", "Values are capped at 50 mₑ. A heavier mass is only rough, and the interpolation's noise can make it far too light.", "Coordinates of k are in the reciprocal axes of the conventional cell.", "The remaining notes are on the crystal's structure and ground state.", "In a crystal of molecules, the gap in r²SCAN+rVV10 was typically 35 to 45% narrower than by G₀W₀ in our tests."], "caution": "Some of these results are doubtful; see the notes after them.", "values": {"electron_mass_mₑ": 16, "electron_masses_by_direction_mₑ": {"along b": 8.0, "at 6° from c": 20, "at 6° from the normal to the bc plane": "over 50"}, "electron_density_of_states_mass_mₑ": 11, "effective_density_of_conduction_states_at_300_K_per_cm3": 8.6e+20, "conduction_bottom_at": "zone-boundary point k = (0, 0, 0.5)", "distance_to_the_next_conduction_band_eV": 0.0, "hole_mass_mₑ": 24, "hole_masses_by_direction_mₑ": {"along b": 13, "at 3° from the normal to the bc plane": 41, "at 3° from c": 48}, "hole_density_of_states_mass_mₑ": 18, "effective_density_of_valence_states_at_300_K_per_cm3": 2e+21, "valence_top_at": "near k = (0.3, 0, −0.3)", "distance_to_the_next_valence_band_eV": 0.0}, "structure": {"cell": {"a": 6.857, "b": 10.388, "c": 7.023, "beta": 100.4}, "sites": [["C", "2a", 0.0492, 0, 0.1679], ["C", "2a", 0.09, 0.0752, 0.0164], ["C", "2a", 0.1354, 0.8794, 0.2067], ["C", "2a", 0.2178, 0.0279, 0.9022], ["C", "2a", 0.263, 0.8363, 0.0892], ["C", "2a", 0.2855, 0.3267, 0.3248], ["C", "2a", 0.2817, 0.4308, 0.4766], ["C", "2a", 0.3068, 0.9078, 0.9348], ["C", "2a", 0.3506, 0.3821, 0.1429], ["C", "2a", 0.3799, 0.7654, 0.6848], ["C", "2a", 0.4411, 0.2237, 0.396], ["H", "2a", 0.0207, 0.1679, 0.9832], ["H", "2a", 0.0546, 0.5354, 0.7456], ["H", "2a", 0.1051, 0.8201, 0.3249], ["H", "2a", 0.1349, 0.288, 0.2897], ["H", "2a", 0.1875, 0.6035, 0.503], ["H", "2a", 0.2846, 0.3313, 0.0105], ["H", "2a", 0.3197, 0.4844, 0.1228], ["H", "2a", 0.3975, 0.1282, 0.3376], ["H", "2a", 0.4754, 0.2167, 0.5532], ["O", "2a", 0.1761, 0.5319, 0.4037], ["O", "2a", 0.2087, 0.7229, 0.6429], ["O", "2a", 0.3633, 0.4221, 0.6448], ["N", "2a", 0.4347, 0.8589, 0.8165], ["F", "2a", 0.2569, 0.0978, 0.7534], ["F", "2a", 0.3489, 0.7202, 0.12]], "relaxed_in": "r²SCAN+rVV10", "starting_structure": "a measured one from the Crystallography Open Database"}, "ground_state": {"method": "r²SCAN+rVV10", "program": "dft", "energy_above_hull_meV_per_atom": 256, "magnetic_order": "none"}, "notes_on_the_results": {"notes": ["Electrons, whose edge lies at the zone-boundary point k = (0, 0, 0.5): 7.96 mₑ along b, 20.4 at 6° from c and 64 at 6° from the normal to the bc plane, with a harmonic mean of 15.8. Their density-of-states mass, with all bands and valleys, is 10.5 mₑ. At the edge's own wavevector, the next band lies 0.15 eV higher. Among the states within 0.1 eV of the edge, that vertical distance falls to zero.", "HSE06 puts the valence top at zone-boundary point k = (0.5, 0, 0), so the holes' masses may differ from these.", "The remaining notes are on the crystal's structure and ground state.", "Its volume ends 5% smaller than in the measured structure from which it began. The calculation leaves out thermal and zero-point expansion."], "on_the_method": {"known_error": "We have no test on crystals of molecules or on bands as narrow as its electrons' and holes', whose masses depend strongly on the functional, and whose real carriers often hop as small polarons."}}, "run_times": {"this_property": ["r²SCAN+rVV10 single point with band energies, 6 runs (52 atoms, 24 k-points): from 12 s (bands at 1 k-point) to 95 s (bands at 320 k-points) on 16 vCPUs (AMD EPYC), summing to 4.8 min.", "BoltzTraP2, band interpolation and Boltzmann transport (52 atoms, 12 bands, 266 irreducible k-points): 4 s on 4 vCPUs (Intel Xeon).", "Together these used 77 vCPU-minutes."]}}